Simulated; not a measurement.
{"formula": "Mg2Si", "space_group": "Fm-3m", "property": "a first look at the phonon spectrum and its stability", "method": {"name": "harmonic phonons in a learned potential, starting from the crystal as relaxed in r²SCAN", "program": "the learned potential PET-MAD", "settings": {"potential": "PET-MAD"}, "run_in": "PET-MAD", "by_quantity": ["standard entropy: PET-MAD, harmonic, on a structure that the potential relaxed and DFT didn't, at 298 K", "heat capacity: PET-MAD, harmonic, at constant volume, on a structure that the potential relaxed and DFT didn't, at 298 K", "highest phonon at Γ without LO–TO splitting: PET-MAD, harmonic, on a structure that the potential relaxed and DFT didn't"], "in_general": "The potential, and not DFT, relaxes the crystal. Force constants come from moving each atom in a supercell. A potential has no electric fields or spins, so the LO–TO splitting is missing. In PET-MAD, 14 of 217 non-magnetic crystals known at room temperature have imaginary modes, and nine in ten of the stable ones' entropies lie within 8% of measured ones (CRC Handbook; Robie and Hemingway, 1995). The potential gives the forces, and no DFT is run. Our own scripts relax the crystal, and find the force constants and frequencies at the calculated wavevectors. phonopy interpolates, and the scripts sum over its modes."}, "notes": ["Harmonic phonons in the learned potential PET-MAD, which learned r²SCAN, from moving each atom in a supercell at least 17 Å across. The potential itself relaxed the crystal, to 21.16 Å³ per atom, and every value here is for that structure, which DFT didn't relax. The potential has no electric fields, so a polar insulator's LO–TO splitting is missing, and the top of its spectrum may be too low.", "Dispersion: every mode's frequency in cm⁻¹ along three lines from Γ, in the reciprocal axes of the conventional cell, up to the wave that doubles the primitive cell. A point with * is interpolated."], "structure": {"cell": {"a": 6.338}, "sites": [["Mg", "8c", 0.25, 0.25, 0.25], ["Si", "4a", 0, 0, 0]], "relaxed_in": "r²SCAN", "starting_structure": "a measured one from the Crystallography Open Database"}, "values": {"has_no_imaginary_phonon_by_a_learned_potential": true, "lowest_optical_phonon_at_Γ_(negative_if_imaginary)_by_a_learned_potential_in_cm⁻¹": 270, "highest_phonon_at_Γ_without_the_LO_shift_by_a_learned_potential_in_cm⁻¹": 283, "lowest_phonon_among_the_waves_that_double_the_cell_(negative_if_imaginary)_by_a_learned_potential_in_cm⁻¹": 131, "most_imaginary_phonon_(negative_or_0_if_there_is_none)_by_a_learned_potential_in_cm⁻¹": 0, "top_of_the_phonon_spectrum_by_a_learned_potential_in_cm⁻¹": 356, "mean_phonon_frequency_by_a_learned_potential_in_cm⁻¹": 237, "ratio_of_the_lowest_phonon_gap's_upper_edge_to_its_lower_(1_if_there_is_no_gap)_by_a_learned_potential": 1, "zero-point_energy_by_a_learned_potential_in_meV_per_atom": 44.1, "vibrational_entropy_at_298_K_by_a_learned_potential_in_J/(K·mol_of_atoms)": 24.4, "harmonic_heat_capacity_at_298_K_by_a_learned_potential_in_J/(K·mol_of_atoms)": 22.2}, "notes_on_the_results": {"notes": ["Stability: no mode is imaginary at the wavevectors that were calculated, and the interpolation finds none between them, though it can miss a weak instability to a uniform strain.", "At Γ the optical modes are at 270 (×3) and 283 (×3) cm⁻¹. The whole spectrum's top is 356 cm⁻¹.", "On the zone's boundary, where a wave doubles the cell, the lowest mode at each point is 131 cm⁻¹ at L and 145 cm⁻¹ at X. The softest has 59% of its kinetic energy on Mg and 41% on Si, and moves the atoms mostly across the wavevector. Si moves furthest.", "The spectrum has no gap wider than 6 cm⁻¹.", "The mean frequency is 237 cm⁻¹. By element it is 225 for Mg and 263 for Si. At 298 K the root-mean-square displacement along one axis is 0.096 Å for Mg and 0.082 Å for Si.", "The zero-point energy is 44.1 meV per atom, and the vibrational free energy, with it, is 11 meV per atom at 298 K, −94 at 600 K and −291 at 1000 K. At 298 K the entropy is 24.4 and the heat capacity at constant volume 22.2 J/(K·mol of atoms), which is 89% of 3R. These leave out anharmonicity, thermal expansion and any part of the electrons or spins.", "Along (ζ, 0, 0), ζ = 0: 0 (×3), 270 (×3), 283 (×3); ζ = 1/4*: 57 (×2), 103, 256, 260 (×2), 293 (×2), 313; ζ = 1/2: 105 (×2), 196, 218, 246 (×2), 305 (×2), 351; ζ = 3/4*: 146 (×2), 170, 223 (×2), 267, 320 (×2), 353; ζ = 1: 145, 181 (×2), 192 (×2), 300, 328 (×2), 339.", "Along (ζ, ζ, 0), ζ = 0: as above; ζ = 1/4*: 81, 87, 136, 248, 252, 260, 292, 295, 332; ζ = 1/2: 135, 152, 211, 220, 233, 246, 298, 307, 348; ζ = 3/4*: 148, 179, 183, 194, 219, 302, 304, 322, 331; ζ = 1: 145, 181 (×2), 192 (×2), 300, 328 (×2), 339.", "Along (ζ, ζ, ζ), ζ = 0: as above; ζ = 1/8*: 52 (×2), 86, 261, 263 (×2), 288 (×2), 310; ζ = 1/4: 95 (×2), 167, 244, 252 (×2), 294 (×2), 342; ζ = 3/8*: 122 (×2), 224, 238, 244 (×2), 299 (×2), 337; ζ = 1/2: 131 (×2), 214, 240 (×2), 284, 303 (×2), 309."]}, "run_times": {"this_calculation": ["The learned potential PET-MAD, relaxation, and finite-displacement phonons in a supercell (192 atoms, 18 displacements): 19 s on 4 vCPUs (AMD EPYC).", "phonopy, phonon spectrum and thermal properties from given force constants (3 atoms): 2 s on 4 vCPUs (AMD EPYC).", "phonopy, phonon dispersion from given force constants (3 atoms): 2 s on 4 vCPUs (AMD EPYC).", "Together these used 92 vCPU-seconds."]}}